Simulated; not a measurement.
{"step": "MoCp2Cl2* → MoCp2Cl* + Cl*", "covered_by": "O*, 20 in the cell, or 11.4 a nm²", "abbreviations": {"Cp": "cyclopentadienyl, C5H5"}, "face": "Mo(110)", "about": "Part of a network of reactions for the thermal atomic layer deposition of Mo on itself. The slab was cut from the crystal at rev-vdW-DF2's lattice (a = 3.149 Å), and is 6.7 Å thick, with its lowest 50% of atoms held. In rev-vdW-DF2's tests of this slab with Cl, CO and an adatom, a finer k-mesh than the energies' moved an energy of adsorption by up to 0.03 eV (1.5%), a wider cell (where the site was the same) by 0.02 eV (0.8%), and more held layers by 0.02 eV (0.9%), where the percentages are of those energies' mean size. ", "method": "Plane-wave PAW DFT in our DFT code. rev-vdW-DF2 made the structures and vibrations, from starts that learned potentials proposed, and r²SCAN+rVV10, optB88-vdW and RPBE are single points on those structures. optB88-vdW is close kin to rev-vdW-DF2, so their agreement shows little. RPBE has no dispersion, so it binds large fragments too weakly, to the slab and to each other. A star marks what is adsorbed. Energies are electronic, with no zero-point energy unless they say so. PET-MAD ran with D3 dispersion. The slab is Mo100, with its lowest 50 atoms held, in a cell of 1.75 nm² by 27.5 Å, with a dipole correction. Its k-mesh is 2×2 shifted for structures and 3×3 for energies, which are extrapolated from a Gaussian smearing of 0.2 eV. Each energy had a search for lower electronic states. rev-vdW-DF2's also tested for a magnet, and the other methods have spin only where it found one. In a bond or a structure the slab's atoms are marked (s) and the layer's (l), and z is from the slab's highest atom under the layer alone. Atoms count as bonded within 1.22 times the sum of their covalent radii plus 0.1 Å, and hollows of different stacking aren't told apart. Wavenumbers are with the slab held still, so by the reduced mass the stretch of a bond to one of its atoms is too low, by up to about half where that atom is much the lighter. The layer is held still too, so the stretch of a heavy atom's bond to one of its light atoms can be several times too low. The layer's copies are spectators, and whatever the equation names is added to them. Every structure has that same count, which stay whole on the slab but are arranged anew, and its energy is taken against the layer alone, as its own search arranged it, which needn't be the lowest way. What is added can squeeze the spectators into the rest of a small cell, which can cost more than on a wide face at this coverage. Only a metal atom that is added, bare or in a complex, may bond to spectators, and not if one of its ligands is their like. Any other bond to one counts as another species, and so as another step. Whether such a layer would form, or last at a process's temperature, isn't tested here. Each reactant and product is at its lowest found, in a cell of its own with the whole layer. But MoCp2Cl2* was sought by landing the free molecule, so a lower form may lie behind a barrier. A path may pass through such a form, and the values still count from the given one.", "the_layer_alone_in_rev-vdW-DF2": {"copies_by_their_bonds": {"O to 3 Mo": 16, "O to 4 Mo": 4}}, "search": "The learned potential PET-MAD began 18 scans and 40 guesses with the bonds half made, tried tops in 64 further arrangements of the spectators, and refined the lowest. A further search put DFT's top on the clean face among the spectators. Another search began from a low pose of MoCp2Cl2* that DFT had relaxed, and DFT also tried pulling that apart. DFT tried only the lowest few paths, and a lower one may exist. Moves between sites, of the spectators too, are taken to be faster than the step.", "known_errors": ["Against 15 barriers of small molecules on Ru, Rh, Ir and NiAl, derived from measurements (three are those of functionals that match molecular beams, one of them RPBE), the mean absolute error was 0.41 eV (46% of the mean size) in rev-vdW-DF2, 0.50 (55%) in r²SCAN+rVV10, 0.35 (39%) in optB88-vdW and 0.16 (18%) in RPBE. On average rev-vdW-DF2 put the 7 from the gas 0.56 eV (77%) too low, the 5 splittings on the surface 0.29 eV (31%) too low and the 3 recombinations 0.28 eV (22%) too high. In rev-vdW-DF2, 29 differences between them of over 0.2 eV (0.87 on average) were 58% off, and 86% had the right sign. So rev-vdW-DF2 missed our pass mark (0.2 eV and 25%, with differences under 50% off and 85% right in sign). RPBE met it. Trends between faces are barely tested. No measured case had a halogen, a precursor or a large ligand, or was on Mo or a silicide.", "In all 26 whole reactions that were checked against tabulated enthalpies (of metal halides, carbonyls and RuO₄), all four methods put the way from the gaseous precursor to the film too far uphill, by a mean 1.6 to 1.9 eV a molecule (47% to 57% of the mean size). Their spread doesn't show this error, and how it's shared among the steps is unknown.", "That check is of clean faces. Among spectators only two values were checked, water's binding among O on Ru and CO's barrier to burning among O on Rh (with 0.44 of a layer, against the measured 0.5), and the mean absolute error was 0.18 eV (20% of the mean size) in rev-vdW-DF2, 0.33 (37%) in r²SCAN+rVV10, 0.18 (21%) in optB88-vdW and 0.27 (30%) in RPBE. These are too few for a pass.", "A lower arrangement may exist. A fragment that is no step's reactant has seldom had such a start.", "Of 161 random states and tops on covered faces, a search twice as long from another seed found one lower by over 0.1 eV for 29 (18%), by 1.12 eV at most, and only a higher one for 25. It found one for 1 of the 2 that had none.", "In 14 random cases with no spin in the narrower cells, VASP's r²SCAN+rVV10 gave the saddles' heights over their two ends within 0.008 eV of this program's on average (1.0% of their mean size), and 0.04 eV at worst."], "outcome": "In DFT a rough band between a minimum of the reactants and one of the products showed no saddle above both, so the top is the highest minimum on it.", "top_above_the_reactants_eV": {"covered": {"rev-vdW-DF2": 0.64, "r²SCAN+rVV10": 0.55, "optB88-vdW": 0.66, "RPBE": 0.56, "range": "0.11 eV, 18% of their mean size (0.11 eV without RPBE)"}, "clean": {"rev-vdW-DF2": 0.26, "r²SCAN+rVV10": 0.28, "optB88-vdW": 0.28, "RPBE": 0.29}}, "top_above_the_free_molecule_eV": {"covered": {"rev-vdW-DF2": -2.07, "r²SCAN+rVV10": -2.51, "optB88-vdW": -2.2, "RPBE": -0.36, "range": "2.15 eV, 120% of their mean size (0.44 eV without RPBE)", "signs": "agree"}, "clean": {"rev-vdW-DF2": -3.02, "r²SCAN+rVV10": -3.32, "optB88-vdW": -2.81, "RPBE": -0.64}}, "rise_of_the_top_from_the_clean_face_eV": {"rev-vdW-DF2": 0.95, "r²SCAN+rVV10": 0.81, "optB88-vdW": 0.61, "RPBE": 0.28, "range": "0.67 eV, 101% of their mean size (0.34 eV without RPBE)", "signs": "agree"}, "rates": {"about": "By transition-state theory, at kT/h over the highest in free energy of the top and the two sides, with no tunnelling, diffusion or count of equivalent paths. Where two fragments meet, a constant is per site, and is to be multiplied by both coverages. The adsorbate's atoms vibrate harmonically on a rigid slab, with imaginary modes and those under 50 cm⁻¹ raised to that, which understates the entropy of what is loosely bound. They leave out the layer's own vibrations and the entropy of its arrangements. The products apart have no energy here, so no rise to them is counted.", "°C": [200, 300, 400], "forward": {"rev-vdW-DF2_zero_point_change_to_the_top_eV": -0.04, "rev-vdW-DF2_prefactor_over_the_top_at_300_°C_per_s": "6.2e+13", "log10_rate_constant_per_s": {"rev-vdW-DF2": [7.4, 8.6, 9.5], "r²SCAN+rVV10": [8.3, 9.4, 10.1], "optB88-vdW": [7.2, 8.4, 9.3], "RPBE": [8.2, 9.3, 10.0], "range": [1.1, 1.0, 0.8], "range_without_RPBE": [1.1, 1.0, 0.8]}}, "from_the_gas": {"about": "Of an ideal gas that is trapped at every collision, and then either leaves or takes this step, on 15 sites a nm². It assumes a free way to where the path begins, which may be a ready hole in the layer, so the real chance may be orders of magnitude lower.", "collisions_per_site_and_s_at_10_Pa": [4700.0, 4300.0, 3900.0], "log10_chance_per_collision_if_the_way_in_is_free": {"rev-vdW-DF2": [0.0, 0.0, 0.0], "r²SCAN+rVV10": [0.0, 0.0, 0.0], "optB88-vdW": [0.0, 0.0, 0.0], "RPBE": [-1.2, -1.6, -1.9], "range": [1.2, 1.6, 1.9], "range_without_RPBE": [0.0, 0.0, 0.0]}}}, "in_rev-vdW-DF2": {"apart": {"MoCp2Cl2*": "Cl to 1 Mo; Cl to 2 Mo"}, "along_the_path": {"before": {"eV_against_the_top_on_the_structures_mesh": -0.2, "parting_Mo1–Cl23_Å": 2.6, "bonded": "Cl to 2 Mo; Cl to 3 Mo"}, "top": {"eV_against_the_top_on_the_structures_mesh": 0.0, "parting_Mo1–Cl23_Å": 3.82, "bonded": "Cl to 2 Mo; Cl to 3 Mo"}, "after": {"eV_against_the_top_on_the_structures_mesh": 0.0, "parting_Mo1–Cl23_Å": 3.82, "bonded": "Cl to 2 Mo; Cl to 3 Mo"}}, "at_the_top": {"bonds_to_the_slab_Å": {"Cl22–Mo(s)": [2.56, 2.59], "Cl23–Mo(s)": [2.54, 2.56, 2.63]}, "own_bonds_Å": {"Mo1–C2": 2.25, "Mo1–C4": 2.28, "C2–C4": 1.44, "Mo1–C6": 2.34, "C4–C6": 1.42, "Mo1–C8": 2.34, "C6–C8": 1.43, "Mo1–C10": 2.28, "C2–C10": 1.44, "C8–C10": 1.42, "Mo1–C12": 2.33, "Mo1–C14": 2.34, "C12–C14": 1.43, "Mo1–C16": 2.29, "C14–C16": 1.42, "Mo1–C18": 2.25, "C16–C18": 1.44, "Mo1–C20": 2.28, "C12–C20": 1.42, "C18–C20": 1.44, "Mo1–Cl22": 2.42}, "bader_charge_e": -0.33, "bader_charges_e": {"Mo1": 1.27, "C2": -0.14, "C4": -0.13, "C6": -0.12, "C8": -0.12, "C10": -0.13, "C12": -0.12, "C14": -0.11, "C16": -0.13, "C18": -0.14, "C20": -0.13, "Cl22": -0.6, "Cl23": -0.58}, "work_function_eV": {"the_layer_alone": 6.07, "with_it": 4.3}, "moment_of_the_cell_μB": 0.74, "wavenumbers_cm-1": "21 36 39 53 63 70 79 98 121 131 184 195 213 238 273 297 319 336 342 382 413 563 577 585 586 775 781 802 806 812 818 820 823 854 864 888 904 914 921 975 976 996 1007 1035 1044 1055 1059 1099 1101 1242 1245 1327 1339 1353 1357 1390 1392 1418 1419 3113 3120 3121 3129 3151 3156 3158 3159 3167 3176", "to_the_nearest_spectators_Å": ["H9–O(l) 2.34", "H15–O(l) 2.80", "Cl22–O(l) 3.01"], "structure_Å": "Mo1 0.00 0.00 4.43; C2 -0.45 1.28 6.23; H3 -0.56 0.89 7.23; C4 0.78 1.77 5.65; H5 1.75 1.81 6.12; C6 0.45 2.29 4.37; H7 1.14 2.71 3.65; C8 -0.96 2.11 4.15; H9 -1.48 2.38 3.23; C10 -1.52 1.47 5.28; H11 -2.57 1.25 5.44; C12 1.03 -2.07 4.11; H13 1.78 -2.21 3.34; C14 -0.38 -2.25 3.94; H15 -0.87 -2.57 3.01; C16 -1.05 -1.90 5.14; H17 -2.11 -1.99 5.33; C18 -0.02 -1.53 6.08; H19 -0.19 -1.28 7.13; C20 1.26 -1.61 5.44; H21 2.23 -1.44 5.89; Cl22 0.37 0.19 2.05; Cl23 -2.84 -0.17 1.88; Mo(s) 1.15 -0.91 -0.13; Mo(s) 0.04 1.67 -0.06; Mo(s) -4.24 -0.99 -0.10; Mo(s) -1.52 -0.95 -0.15; Mo(s) -2.72 1.61 -0.05; O(l) -1.41 2.95 0.96; O(l) -1.92 -4.38 1.15; O(l) 2.41 -1.82 1.13"}}, "notes": ["MoCp2Cl2* is bound differently on the clean face (Mo to 1 Mo; C to 2 Mo (×2); C to 1 Mo (×3); H to 1 Mo; Cl to 2 Mo; Cl to 1 Mo), so the two faces' values are of unlike states.", "The top's structure and vibrations were found without spin. Its single point has spin, which lowers it by 0.02 eV in rev-vdW-DF2.", "The two faces' tops are bound in unlike ways, so their difference includes a change of path."], "doubts": ["The barrier to getting through the layer from the gas has no estimate here, and may be what limits this step.", "Some of these results are doubtful; see the notes after them."], "notes_on_the_results": {"doubts": ["In rev-vdW-DF2 1 of 5 starts of MoCp2Cl2* on the clean face didn't stay as they were. The lowest of those became Mo(cyclo[CCHCHCHCH])CpCl* + Cl* + H*, 3.15 eV below the given state, which may be short-lived.", "On PET-MAD 28 of 64 starts of MoCp2Cl2* on the clean face broke up, so it may split as it lands. Its state is only the lowest that stayed whole.", "Another path has a saddle in rev-vdW-DF2, at +0.36 eV from this top."]}, "run_times": ["a search for a fragment's layers with the learned potential PET-MAD (137 atoms): 3,365 s on 16 vCPUs (AMD EPYC).", "anneals by molecular dynamics, and relaxations with a learned potential, and not DFT (120 atoms): 127 s on one shared H100.", "relaxations with a learned potential, and not DFT (120 atoms): 2 s on one shared H100.", "rev-vdW-DF2 relaxation of a slab in our DFT code, 5 runs (120 atoms): 97 to 201 s each on 16 vCPUs (AMD EPYC, Intel Xeon).", "rev-vdW-DF2 single point on a slab in our DFT code, with a search for lower electronic states, 2 runs (120 atoms): 64 to 420 s each on 16 vCPUs (AMD EPYC).", "a search for a fragment's poses with the learned potential PET-MAD (123 atoms): 696 s on 16 vCPUs (AMD EPYC).", "a search for a step's saddles with the learned potential PET-MAD, 4 runs (123 to 143 atoms): 1,442 to 2,912 s each on 16 vCPUs (AMD EPYC, Intel Xeon).", "a search for a fragment's poses among spectators with the learned potential PET-MAD (143 atoms): 1,586 s on 16 vCPUs (Intel Xeon).", "rev-vdW-DF2 search for a saddle and its ends in our DFT code, with the learned potential PET-MAD choosing the steps, 3 runs (143 atoms): 8,577 to 9,481 s each on 16 vCPUs (AMD EPYC, Intel Xeon).", "a run of our DFT code that needed more memory, 2 runs (120 to 143 atoms): 266 to 275 s each on 16 vCPUs (AMD EPYC).", "rev-vdW-DF2 single point on a slab in our DFT code, with a search for lower electronic states, 2 runs (120 to 143 atoms): 310 to 645 s each on 32 vCPUs (AMD EPYC).", "r²SCAN+rVV10 single point on a slab in our DFT code, with a search for lower electronic states (120 atoms): 423 s on 16 vCPUs (AMD EPYC).", "optB88-vdW single point on a slab in our DFT code, with a search for lower electronic states (120 atoms): 142 s on 16 vCPUs (AMD EPYC).", "RPBE single point on a slab in our DFT code, with a search for lower electronic states (120 atoms): 119 s on 16 vCPUs (AMD EPYC).", "r²SCAN+rVV10 single point on a slab in our DFT code, with a search for lower electronic states (143 atoms): 491 s on 32 vCPUs (AMD EPYC).", "optB88-vdW single point on a slab in our DFT code, with a search for lower electronic states (143 atoms): 366 s on 32 vCPUs (Intel Xeon).", "RPBE single point on a slab in our DFT code, with a search for lower electronic states (143 atoms): 247 s on 32 vCPUs (AMD EPYC).", "rev-vdW-DF2 force constants of an adsorbate by finite differences in our DFT code, 4 runs (143 atoms): 1,799 to 5,656 s each on 16 vCPUs (AMD EPYC, Intel Xeon)."]}